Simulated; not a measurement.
{"formula": "MgAg2In", "space_group": "P4/mmm", "property": "optical response and colour of a metal", "method": {"name": "r²SCAN", "program": "dft", "known_error": "In our tests on 21 metals, its reflectance near 633 nm missed the measured one by 4 percentage points in the median, but by 19 to 28 in copper, TiN and AuAl₂, and in an earlier test by 38 in VN."}, "notes": ["The spectrum is that of independent particles, without local fields or spin–orbit coupling. The free electrons' damping isn't calculated, but taken as 0.1 eV. The transitions between bands are smeared by 0.1 eV, and their lifetimes, which would smooth peaks and dips, are left out.", "A reflectance is a flat surface's at normal incidence, and the colour is that of its mirror reflection in daylight. They and ε are means over polarisations. The film is free-standing and has that mean ε, and the sunlight is AM1.5G. The sphere is far smaller than the wavelength, and a value for a range is a mean over photon energy. The dip is the lowest clear local minimum from 390 to 750 nm, and its place is only rough.", "r²SCAN puts the filled d bands of Ag too high, so any transitions from them begin too low, in a true metal by some tenths of an eV.", "The lowest plasmon is taken as the first energy at which ε₁ rises through zero with an ε₂ under 2, or under 5 if that zero is sharp. The strongest peak of energy loss can lie far higher. Over 8 eV ε₁ often grazes zero, so the plasmon can be many eV wide, and another zero could have counted. Its energy hasn't been tested against measurement."], "structure": {"cell": {"a": 3.428, "c": 6.472}, "sites": [["Mg", "1a", 0, 0, 0], ["Ag", "2h", 0.5, 0.5, 0.233], ["In", "1b", 0, 0, 0.5]], "relaxed_in": "r²SCAN", "starting_structure": "a calculated one from the Alexandria database"}, "values": {"unscreened_plasma_energy_of_free_electrons_eV": 7.28, "least_unscreened_plasma_energy_over_polarisations_eV": 6.56, "polarisation_of_plasmon_and_onset": "across c", "lowest_plasmon_eV": 9.33, "interband_onset_eV": null, "reflectance_percent": {"450 nm": 78, "550 nm": 71, "633 nm": 71, "650 nm": 70}, "permittivity_at_633_nm": {"ε1": -14, "ε2": 24}, "dip_in_reflectance": {"wavelength_nm": 720, "reflectance_percent": 70}, "interband_ε2": {"0.5 eV": 80, "0.75 eV": 44, "1 eV": 45, "1.25 eV": 24, "1.5 eV": 19, "2 eV": 23, "3 eV": 8.5, "5 eV": 1.7}, "plasmonic_quality_−ε1/ε2_at_633_nm": 0.57, "colour_CIELAB": {"L*": 88, "a*": 1, "b*": -4, "C*": 4}, "sunlight_absorbed_by_an_opaque_piece_percent": 23, "daylight_through_a_10_nm_film_percent": 17, "width_of_hyperbolic_range_eV": 0.0, "absorption_of_a_small_sphere_in_water_um2_per_um3": {"400 to 700 nm": 9.6, "700 to 1350 nm": 3.3}, "mean_interband_ε2_from_800_to_2500_nm": 39}, "ground_state": {"method": "r²SCAN", "program": "dft", "energy_above_hull_meV_per_atom": 30, "magnetic_order": "none"}, "notes_on_the_results": {"notes": ["The free electrons' plasma energy is 7.28 eV (7.6 across c and 6.6 along c). The plasmon is given for light polarised across c, where the crystal conducts best. With the transitions between bands, the lowest plasmon lies at 9.33 eV, where that polarisation's ε₁ rises through zero and ε₂, with the free electrons' part, is 1.3.", "Up to 8 eV, the mean ε₂ of the transitions between bands has a local peak of 82 at 0.5 eV. For light polarised across c, the ε₂ of the transitions between bands is already over 1 at 0.3 eV, the lowest energy that is looked at, so no onset is given. A clear window, in which it stays under 1 just above the plasmon, is looked for only where the plasmon lies under 5 eV.", "At 633 nm, by axis, ε is −18 + 20i across c and −4.5 + 32i along c. Depending on the polarisation, it reflects 74% across c and 63% along c, a contrast of 11 points.", "The absorption of a small sphere of it in water has no strong, clear peak between 0.5 and 5 eV, but rises to 288 μm² per μm³ by 5 eV. The sphere's plasmon needs ε₁ near −3.5 and a small ε₂.", "From 1.57 eV to 1.82 eV, ε₁ is negative for one polarisation and positive for another. But to count as hyperbolic it has to be larger in size than ε₂ in both, and no such range is 0.05 eV wide. Within that stretch it comes nearest at 1.68 eV, where ε is −21 + 20i across c and 3.4 + 26i along c.", "The remaining notes are on the crystal's structure and ground state.", "The crystal's relaxation began in space group P2/m with 4 atoms in the primitive cell, and ended within 0.03 Å of the higher symmetry of space group P4/mmm.", "The crystal lies 30 meV per atom above another structure of this formula, one from the Materials Project in space group Fm-3m."]}, "run_times": {"this_property": ["r²SCAN single point with independent-particle optics (4 atoms, 810 k-points, 405-point k-mesh for the optics, 55 bands, k·p interpolation between the k-points): 31 s on 4 vCPUs (Intel Xeon)."]}}